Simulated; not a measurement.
{"formula": "Cu3Ag17", "space_group": "P1", "property": "Bader charges", "method": {"name": "r²SCAN, with Bader's analysis of the density", "program": "our DFT code", "known_error": "In our tests on over 100 crystals, our DFT code's and VASP's mean charges of an element differed by 0.01 e in the median, and by about 0.3 e at most, in perchlorates, where our DFT code's match a calculation with all the electrons."}, "notes": ["A Bader charge is not an oxidation state: in a salt it's usually smaller, and in an alloy it also counts how the atoms share the space.", "Our own script averages the atoms' charges, and gives any maximum of the density on a bond between two like atoms of a non-metal or metalloid to those atoms.", "Electrons between the atoms, as in an electride, count as an atom's unless the density has a maximum there."], "values": {"mean_charges_e": {"Cu": 0.1, "Ag": -0.02}, "mean_basin_volumes_Å3": {"Cu": 13.4, "Ag": 17.0}}, "structure": {"cell": {"a": 6.389, "b": 7.528, "c": 7.584, "alpha": 84.71, "beta": 65.16, "gamma": 89.45}, "sites": [["Cu", "1a", 0, 0, 0], ["Cu", "1a", 0.0985, 0.0964, 0.6291], ["Cu", "1a", 0.4223, 0.9541, 0.7176], ["Ag", "1a", 0.0389, 0.553, 0.3168], ["Ag", "1a", 0.14, 0.658, 0.9115], ["Ag", "1a", 0.1889, 0.1979, 0.2264], ["Ag", "1a", 0.2398, 0.7617, 0.5139], ["Ag", "1a", 0.2879, 0.2844, 0.8212], ["Ag", "1a", 0.3345, 0.8584, 0.1022], ["Ag", "1a", 0.3902, 0.4001, 0.4219], ["Ag", "1a", 0.4911, 0.4996, 0.0157], ["Ag", "1a", 0.5375, 0.0523, 0.3255], ["Ag", "1a", 0.5859, 0.6067, 0.6173], ["Ag", "1a", 0.6536, 0.1468, 0.9192], ["Ag", "1a", 0.6931, 0.7099, 0.2068], ["Ag", "1a", 0.7421, 0.2433, 0.5293], ["Ag", "1a", 0.7898, 0.8115, 0.8073], ["Ag", "1a", 0.8449, 0.3455, 0.1201], ["Ag", "1a", 0.8881, 0.9055, 0.412], ["Ag", "1a", 0.9452, 0.4491, 0.7162]], "relaxed_in": "r²SCAN", "starting_structure": "a calculated one from the Open Quantum Materials Database"}, "ground_state": {"method": "r²SCAN", "program": "our DFT code", "energy_above_hull_meV_per_atom": 54, "magnetic_order": "none"}, "run_times": {"this_property": ["Our DFT code, r²SCAN single point with Bader charges (20 atoms, 320 k-points): 4.0 min on 16 vCPUs (Intel Xeon)."]}}